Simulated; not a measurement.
{"formula": "Ca2Pt2Cd", "space_group": "Immm", "property": "surface energy and work function", "of": {"face": "(0 0 1)", "termination": "Ca, with Pt2Cd at 1.72 Å beneath it as cut"}, "method": {"name": "r²SCAN on a slab", "program": "dft", "known_error": "In our r²SCAN tests, work functions were 0.2 eV too low on average and up to 0.7 (37 faces of 16 crystals), and five elements' mean surface energies within 21% of measurement; compounds' are untested."}, "notes": ["The surface stress is rough: in our test on one face of a metal, it went from 0.8 to 1.9 N/m with the mesh and the thickness.", "The cut breaks 15.3 Ca–Ca (3.78 Å), 15.3 Ca–Cd (3.38 Å) and 15.3 Ca–Pt (3.01 Å) bonds per nm², for the two new faces together.", "The slab is bare and stoichiometric. A learned potential (PET-OMat) chose its cut and starting positions, from which r²SCAN relaxed it. A reconstruction may have been missed, and no other thickness was tried.", "The values leave out spin–orbit coupling."], "values": {"surface_energy_J_per_m2": 0.89, "work_function_eV": 2.34, "tensile_surface_stress_averaged_over_directions_N_per_m": 1.6, "outer_atoms_move_out_from_slab_middle_A": {"Ca": -0.17}}, "structure": {"cell": {"a": 4.442, "b": 5.88, "c": 8.524}, "sites": [["Ca", "4i", 0, 0, 0.2987], ["Pt", "4g", 0, 0.2745, 0], ["Cd", "2b", 0, 0.5, 0.5]], "relaxed_in": "r²SCAN", "starting_structure": "a calculated one from the Materials Project", "slab": {"atoms": 20, "thickness_A": 17.0, "surface_cell": {"a": 4.44, "b": 5.88, "gamma": 90.0}}}, "ground_state": {"method": "r²SCAN", "program": "dft", "energy_above_hull_meV_per_atom": 0, "magnetic_order": "none"}, "run_times": {"this_property": ["The learned potential PET-OMat, first guess at the structure, which DFT may not use (5 atoms): 10 s on 4 vCPUs (AMD EPYC).", "The learned potential PET-OMat, screening and relaxations of candidate slabs, 3 runs (at most 112 atoms): from 30 s (1 face) to 2.9 min (12 faces) on 16 vCPUs, summing to 3.9 min.", "r²SCAN relaxation in a fixed cell, 5 runs (cell with vacuum, 4 steps): from 27 s (20 atoms, 63 k-points) to 76 s (40 atoms, 28 k-points) on 16 vCPUs (AMD EPYC), summing to 4.0 min.", "r²SCAN single point, 8 runs: from 27 s (5 atoms, 2,366 k-points) to 1.9 min (40 atoms, 60 k-points, cell with vacuum) on 16 vCPUs (AMD EPYC), summing to 6.8 min.", "r²SCAN single point, 2 runs (5 atoms): 39 s (1,700 k-points) and 81 s (2,080 k-points) on 4 vCPUs (AMD EPYC).", "Together these used 4.1 vCPU-hours.", "These runs were for 5 cuts of its faces together."]}}